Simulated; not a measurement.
{"formula": "CaY2Ni4Ga2", "space_group": "C2/m", "property": "electric field gradients and quadrupole couplings", "method": {"name": "r²SCAN", "program": "our DFT code", "known_error": "In our tests on 74 crystals, 83 quadrupole couplings of various elements lay typically 10% from the measured ones, and within 25% four times in five, though small ones can be far off."}, "notes": ["The gradients are for atoms at rest. Vzz is the tensor's principal value of largest size. A coupling is the size of eQVzz/h, for the isotope's tabulated quadrupole moment Q (Stone, IAEA, INDC(NDS)-0833, 2021). A site's number counts its element's sites in the structure's order."], "caution": "Some of these results are doubtful; see the notes after them.", "values": {"sites": {"Ca": {"Vzz_1e21_V_per_m2": -3.36, "asymmetry": 0.09, "isotope": "43Ca", "quadrupole_coupling_size_MHz": 3.32, "highest_NQR_line_MHz": 0.71}, "Y": {"Vzz_1e21_V_per_m2": -6.16, "asymmetry": 0.91}, "Ni1": {"Vzz_1e21_V_per_m2": 5.82, "asymmetry": 0.81, "isotope": "61Ni", "quadrupole_coupling_size_MHz": 22.8, "highest_NQR_line_MHz": 12.6}, "Ni2": {"Vzz_1e21_V_per_m2": 4.99, "asymmetry": 0.14, "isotope": "61Ni", "quadrupole_coupling_size_MHz": 19.5, "highest_NQR_line_MHz": 9.81}, "Ga": {"Vzz_1e21_V_per_m2": 10.3, "asymmetry": 0.26, "Vzz_axis": "at 86° to its shortest bond (to Ni)", "isotope": "69Ga", "quadrupole_coupling_size_MHz": 42.5, "highest_NQR_line_MHz": 21.5}}}, "structure": {"cell": {"a": 10.045, "b": 4.072, "c": 7.997, "beta": 99}, "sites": [["Ca", "2a", 0, 0, 0], ["Y", "4i", 0.3783, 0, 0.6207], ["Ni", "4i", 0.0886, 0, 0.6287], ["Ni", "4i", 0.2582, 0, 0.9133], ["Ga", "4i", 0.3183, 0, 0.2214]], "relaxed_in": "r²SCAN", "starting_structure": "a calculated one from the Open Quantum Materials Database"}, "ground_state": {"method": "r²SCAN", "program": "our DFT code", "energy_above_hull_meV_per_atom": 14, "magnetic_order": "none"}, "notes_on_the_results": {"notes": ["By Löwdin's projections, Ga's p orbital along the axis of Vzz holds 0.90 electrons, and the two across it 0.96 each on average. These counts move charge from anions to cations, so they compare only between sites with like neighbours, and to about 0.03 electron. In our tests an imbalance of under 0.2 electron followed the gradient poorly.", "The gradient at Ni1 and Ni2 is less sure than the known error says. In our repeats of gradients over 0.3 × 10²¹ V/m² that passed our other checks, our DFT code's and VASP's sizes differed by over a quarter at 17 of 48 sites of Ni and 12 of 44 of Ir, against 4% of all others.", "At Ca, Y, Ni1 and Ni2, a coarser mesh of k-points may change the gradient by up to a quarter, or by 0.04 × 10²¹ V/m² where it is small.", "Where the asymmetry is near 1, Vzz's sign and axis say little."]}, "run_times": {"this_property": ["Our DFT code, r²SCAN single point with electric field gradients, 2 runs (9 atoms): 26 s (1,280 k-points) and 59 s (2,560 k-points) on 16 vCPUs (AMD EPYC).", "Our DFT code, r²SCAN single point (9 atoms, 576 k-points): 21 s on 16 vCPUs (AMD EPYC).", "Together these used 28 vCPU-minutes."]}}